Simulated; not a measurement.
{"formula": "UAs2", "space_group": "Pnma", "property": "plasma frequency and Fermi velocity", "method": {"name": "r²SCAN", "program": "The DFT code and BoltzTraP2 26.3.1", "known_error": "In our tests on 28 metals, its plasma frequencies missed the measured ones by 13% in the median and were mostly too high, most of all in the magnets Fe and FeSn, at 1.7 and 2.6 times the measured."}, "notes": ["BoltzTraP2 interpolated the bands from 2400 irreducible k-points. The sums over the Fermi surface are at 300 K, without spin–orbit coupling. The plasma frequency is Drude's, unscreened. All electrons are taken to have one mean free path λ, which isn't calculated. Correlations that make electrons heavier are left out.", "In reality an actinide's 5f bands are much changed by spin–orbit coupling and by correlation, which are left out, so these figures are only a rough guide wherever those bands reach the Fermi level.", "These are the figures of the magnetic order that is given, and can change much with that order.", "The remaining notes are on the crystal's structure and ground state.", "A real form can lie above another if it is made at high pressure or temperature. DFT can also misrank two forms, as r²SCAN puts rutile above anatase, and hcp Co above bcc.", "A partly filled 5f shell has several states in r²SCAN, and a calculation can end in one that is up to 0.1 eV per atom above the lowest, with another gap and another ranking of the magnetic orders. In our tests, r²SCAN's volumes for metals with moments on uranium ran from 4% too small to 7% too large.", "DFT can miss strong correlation in the 5f bands of uranium, so the real states at the Fermi level may be quite different.", "r²SCAN can give a metal moments that are too large, or that the real one lacks, and can choose the wrong order."], "caution": "The crystal's structure or ground state is in some doubt; see the notes after the results.", "values": {"plasma_frequency_eV": 1.27, "rms_fermi_velocity_1e5_m_per_s": 2.08, "resistivity_times_mean_free_path_1e-16_ohm_m2": 71.9, "lowest_plasma_frequency_eV": 1.08, "highest_plasma_frequency_eV": 1.47, "resistivity_times_mean_free_path_along_best_axis_1e-16_ohm_m2": 59.4, "resistivity_times_mean_free_path_along_worst_axis_1e-16_ohm_m2": 85.3, "spin_polarisation_of_current_percent": 17}, "structure": {"cell": {"a": 7.136, "b": 3.899, "c": 9.559}, "sites": [["U", "4c", 0.1956, 0.25, 0.1443], ["As", "4c", 0.1085, 0.25, 0.8314], ["As", "4c", 0.1028, 0.25, 0.4522]], "relaxed_in": "r²SCAN", "starting_structure": "a calculated one from the Materials Project"}, "ground_state": {"method": "r²SCAN", "program": "dft", "energy_above_hull_meV_per_atom": 40, "magnetic_order": "ferromagnetic"}, "notes_on_the_results": {"notes": ["The plasma frequency is 1.47 eV along b, 1.23 along a and 1.08 along c, with a root mean square of 1.27.", "The resistivity times λ is 59.4 × 10⁻¹⁶ Ω m² along b, 76.1 along a and 85.3 along c, with a harmonic mean of 71.9.", "The mean plasma frequency is 0.97 eV for the majority spin and 0.82 eV for the minority spin, which add in squares. In these sums the two spins have 0.26 and 0.06 states per eV and atom, with root-mean-square velocities of 1.77 and 3.02 × 10⁵ m/s. With one relaxation time, the current's spin polarisation is 17%, in favour of the majority spin.", "The remaining notes are on the crystal's structure and ground state.", "The crystal lies 40 meV per atom above another structure of this formula, a measured one (COD 1541347) in space group P4/nmm.", "The ground state's moments on uranium are the spins alone, without the orbital moments that spin–orbit coupling brings. The real moments on uranium, and their order, may be quite different, and in many such metals they vanish."]}, "run_times": {"this_property": ["r²SCAN single point with band energies, 14 runs (12 atoms, 448 k-points, spin-polarised): from 1.9 min (bands at 462 k-points) to 5.7 min (bands at 480 k-points) on 16 vCPUs, summing to 47 min.", "BoltzTraP2, band interpolation and Boltzmann transport, 5 runs (12 atoms): from 3 s (19 bands, 60 irreducible k-points) to 53 s (21 bands, 2,400 irreducible k-points) on 4 vCPUs (AMD EPYC), summing to 82 s.", "Together these used 13 vCPU-hours."]}}